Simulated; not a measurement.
{"formula": "C10H18MgN12O6", "space_group": "P-1", "property": "band gap under pressure", "method": {"name": "r²SCAN+rVV10, from cells of slightly less and more volume with the shape and atoms relaxed, at 0 K", "program": "dft", "known_error": "In our tests of r²SCAN on nine mostly stiff crystals without moments, the gap's dE/d ln V was on average 1.0 eV from the measured one and its dE/dP 7 meV per GPa, though a soft crystal's error per GPa can be many times that."}, "notes": ["Its molecules, chains or layers are only weakly bound to one another, so the modulus, and any slope per GPa, is rough.", "The remaining notes are on the crystal's structure and ground state.", "In a crystal of molecules, the gap in r²SCAN+rVV10 was typically 35 to 45% narrower than by G₀W₀ in our tests."], "values": {"gap_slope_with_pressure_meV_per_GPa": null, "gap_slope_with_log_volume_eV": null, "least_direct_gap_slope_with_log_volume_eV": 1.34, "hydrostatic_bulk_modulus_GPa": 16.1}, "structure": {"cell": {"a": 7.652, "b": 7.791, "c": 8.494, "alpha": 62.24, "beta": 68.99, "gamma": 78.17}, "sites": [["Mg", "1a", 0, 0, 0], ["C", "2i", 0.177, 0.6356, 0.492], ["C", "2i", 0.2583, 0.5931, 0.7405], ["C", "2i", 0.3423, 0.7281, 0.3722], ["C", "2i", 0.4205, 0.6955, 0.62], ["C", "2i", 0.4585, 0.2609, 0.3059], ["O", "2i", 0.0543, 0.9801, 0.7517], ["O", "2i", 0.1245, 0.7227, 0.1098], ["O", "2i", 0.2556, 0.1116, 0.9012], ["N", "2i", 0.1374, 0.564, 0.6767], ["N", "2i", 0.2319, 0.1722, 0.2784], ["N", "2i", 0.2847, 0.1961, 0.3994], ["N", "2i", 0.3676, 0.2199, 0.1188], ["N", "2i", 0.4643, 0.758, 0.4351], ["N", "2i", 0.4881, 0.723, 0.8686], ["H", "2i", 0.0343, 0.0704, 0.2746], ["H", "2i", 0.0503, 0.6069, 0.1711], ["H", "2i", 0.0772, 0.6211, 0.4361], ["H", "2i", 0.1364, 0.0663, 0.6302], ["H", "2i", 0.2509, 0.7018, 0.0334], ["H", "2i", 0.2281, 0.5329, 0.8904], ["H", "2i", 0.3075, 0.1569, 0.9652], ["H", "2i", 0.3412, 0.148, 0.7733], ["H", "2i", 0.3753, 0.7805, 0.2224]], "relaxed_in": "r²SCAN+rVV10", "starting_structure": "a measured one from the Crystallography Open Database"}, "ground_state": {"method": "r²SCAN+rVV10", "program": "dft", "energy_above_hull_meV_per_atom": 205, "band_gap_eV": 3.3, "magnetic_order": "none"}, "notes_on_the_results": {"notes": ["With 2% less and more volume (steps of 0.02 in ln V), and the shape and atoms relaxed, the pressure changes by +0.35 and −0.29 GPa, which is a bulk modulus of 16.1 GPa. Each 1% of volume changes a by 0.21%, b by 0.84% and c by 0.03%, and the angles too.", "The r²SCAN+rVV10 gap changes by −35 meV when squeezed and by +26 meV when stretched. Those make no single slope, as the bottom of the conduction bands moves to another k-point when stretched. The squeezed side alone gives a dE/d ln V of 1.74 eV and the stretched side 1.32, and neither counts as a result.", "The least direct gap changes by −29 meV when squeezed and by +25 meV when stretched, so its dE/d ln V is 1.34 eV and its dE/dP is −83.4 meV per GPa.", "The remaining notes are on the crystal's structure and ground state.", "Its volume ends 10% smaller than in the measured structure from which it began. The calculation leaves out thermal and zero-point expansion."]}, "run_times": {"this_property": ["r²SCAN+rVV10 relaxation in a fixed cell, 11 runs (47 atoms, 100 k-points): from 24 s (1 step) to 2.0 min (11 steps) on 16 vCPUs, summing to 14 min.", "r²SCAN+rVV10 single point with band energies, 3 runs (47 atoms, 3×3×3 k-mesh, bands at 76 k-points): 20 to 26 s each on 16 vCPUs (Intel Xeon), summing to 67 s.", "Together these used 4.0 vCPU-hours."]}}